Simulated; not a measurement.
{"formula": "BaSc2Te4", "space_group": "Cmcm", "property": "effective masses", "method": {"name": "r²SCAN+rVV10 without spin–orbit coupling or phonons, as the bare bands' conductivity masses, averaged over each edge's carriers at 300 K", "program": "The DFT code and BoltzTraP2 26.3.1", "known_error": "In our tests against HSE06 with spin–orbit coupling, r²SCAN's mean masses were 8% off for the electrons of 12 semiconductors and 13% off for the holes of nine, which were mostly too light."}, "notes": ["A carrier's mass is the harmonic mean over directions.", "The distance to the next band is the least at one k-point, among the states within 0.1 eV of the edge.", "Spin–orbit coupling on its heavy atoms can change the masses markedly.", "Coordinates of k are in the reciprocal axes of the conventional cell.", "The remaining notes are on the crystal's structure and ground state.", "With spin–orbit coupling a gap in r²SCAN+rVV10 is usually too narrow, so it needn't be nearer the real one than the gap without."], "caution": "The crystal's structure or ground state is in some doubt; see the notes after the results.", "structure": {"cell": {"a": 4.333, "b": 14.026, "c": 14.698}, "sites": [["Ba", "4c", 0, 0.1108, 0.25], ["Sc", "8f", 0, 0.3659, 0.0654], ["Te", "4a", 0, 0, 0], ["Te", "4c", 0, 0.4253, 0.25], ["Te", "8f", 0, 0.2668, 0.6083]], "relaxed_in": "r²SCAN+rVV10", "starting_structure": "a calculated one from the Alexandria database"}, "values": {"electron_mass_mₑ": 0.5, "electron_masses_by_direction_mₑ": {"along a": 0.29, "along b": 0.68, "along c": 0.99}, "electron_density_of_states_mass_mₑ": 0.56, "effective_density_of_conduction_states_at_300_K_per_cm3": 1.1e+19, "conduction_bottom_at": "zone-boundary point k = (0, 1, 0)", "distance_to_the_next_conduction_band_eV": 0.17, "hole_mass_mₑ": 0.56, "hole_masses_by_direction_mₑ": {"along c": 0.38, "along a": 0.68, "along b": 0.8}, "hole_density_of_states_mass_mₑ": 0.71, "effective_density_of_valence_states_at_300_K_per_cm3": 1.5e+19, "valence_top_at": "Γ", "distance_to_the_next_valence_band_eV": 0.0}, "ground_state": {"method": "r²SCAN+rVV10", "program": "dft", "energy_above_hull_meV_per_atom": 44, "magnetic_order": "none"}, "notes_on_the_results": {"notes": ["The remaining notes are on the crystal's structure and ground state.", "The crystal lies 44 meV per atom above another structure of this formula, one from the Materials Project in space group Pnma.", "In r²SCAN+rVV10, a gap as narrow as this crystal's is often half the real one, or less."]}, "run_times": {"this_property": ["r²SCAN+rVV10 single point with band energies, 6 runs (14 atoms, 80 k-points): from 17 s (bands at 40 k-points) to 36 s (bands at 320 k-points) on 16 vCPUs (AMD EPYC), summing to 2.6 min.", "BoltzTraP2, band interpolation and Boltzmann transport (14 atoms, 6 bands, 507 irreducible k-points): 20 s on 4 vCPUs (AMD EPYC).", "Together these used 43 vCPU-minutes."]}}